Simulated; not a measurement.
{"formula": "SrGeO3", "space_group": "P2_12_12_1", "property": "band gap", "method": {"name": "HSE06, without phonons or spin–orbit coupling, but for the values that name the coupling", "program": "dft"}, "caution": "The crystal's structure or ground state is in some doubt; see the notes after the results.", "values": {"band_gap_eV": 5.42, "gap_type": "direct", "valence_top_at": "Γ", "conduction_bottom_at": "Γ", "least_direct_gap_eV": 5.42, "band_gap_with_spin_orbit_eV": 5.42}, "measured": ["Measured on SrGeO3 (cubic perovskite, Pm-3m): band gap 2.7 eV.", "Measured on SrGeO3 (cubic perovskite, Pm-3m): smallest direct gap 3.5 eV."], "structure": {"cell": {"a": 4.379, "b": 5.532, "c": 12.379}, "sites": [["Sr", "4a", 0.2186, 0.1742, 0.3635], ["Ge", "4a", 0.1769, 0.8152, 0.5806], ["O", "4a", 0.2292, 0.2841, 0.9453], ["O", "4a", 0.2308, 0.1236, 0.585], ["O", "4a", 0.2523, 0.3805, 0.1855]], "relaxed_in": "r²SCAN", "starting_structure": "a guess, made by putting other elements into another crystal's structure, and relaxing or resizing it with learned potentials"}, "ground_state": {"method": "r²SCAN", "program": "dft", "energy_above_hull_meV_per_atom": 38, "band_gap_eV": 4.3, "magnetic_order": "none"}, "notes_on_the_results": {"notes": ["Spin–orbit coupling doesn't change the gap in r²SCAN on this structure, and so is taken not to change HSE06's.", "The remaining notes are on the crystal's structure and ground state.", "The crystal lies 38 meV per atom above another structure of this formula, a measured one (COD 1530475) in space group P-1."], "on_the_method": {"known_error": "In our tests on crystals other than halides to which it gave 4 to 6 eV, HSE06 missed 14 measured band gaps by 0.4 eV on average, nearly always too narrow, and 28 edges of absorption by as much, either way."}}, "run_times": {"this_property": ["HSE06 single point with band energies (20 atoms, 18 k-points, bands at 6 k-points): 28 s on 16 vCPUs (AMD EPYC).", "r²SCAN+SOC single point with band energies (20 atoms, 32 k-points, with a search for the band edges over many further k-points): 2.3 min on 16 vCPUs (AMD EPYC).", "Together these used 44 vCPU-minutes.", "Of these, the runs added for a study of the band edges with spin–orbit coupling (methods run: r²SCAN+SOC) used 37 vCPU-minutes.", "A calculation may also rest on runs that weren't added for it."]}}